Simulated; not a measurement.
{"formula": "LaRh5SnP2", "space_group": "P4/mmm", "property": "Mössbauer parameters", "of": {"nucleus": "119Sn"}, "method": {"name": "r²SCAN", "program": "dft", "known_error": "In our tests its isomer shifts missed 27 measured ones by 0.12 mm/s on average, and its splittings were typically a quarter off, and too large for tin(II)."}, "notes": ["The parameters are for atoms at rest. Velocities are for the γ ray of 23.87 keV. The splitting has the sign of eQVzz, for the excited level's tabulated quadrupole moment Q of −132 mb (Stone, IAEA, INDC(NDS)-0833, 2021).", "The isomer shift is against CaSnO₃ or SnO₂, from the density at the nucleus by a straight line that is fitted to the measured shifts of 27 sites. How well it ranks similar crystals hasn't been tested.", "Spin–orbit coupling is left out, which can move the gradients at and beside Sn. In our tests it moved some heavy elements' by next to nothing, and Bi's in Bi₂Se₃ by over half."], "structure": {"cell": {"a": 4.066, "c": 10}, "sites": [["La", "1a", 0, 0, 0], ["Rh", "1c", 0.5, 0.5, 0], ["Rh", "4i", 0, 0.5, 0.3267], ["Sn", "1b", 0, 0, 0.5], ["P", "2h", 0.5, 0.5, 0.2271]], "relaxed_in": "r²SCAN", "starting_structure": "a calculated one from the Alexandria database"}, "values": {"sites": {"Sn": {"isomer_shift_mm_per_s": 1.47, "quadrupole_splitting_mm_per_s": 0.56, "Vzz_1e21_V_per_m2": -6.8, "asymmetry": 0, "Vzz_axis": "along c"}}}, "ground_state": {"method": "r²SCAN", "program": "dft", "energy_above_hull_meV_per_atom": 71, "magnetic_order": "none"}, "notes_on_the_results": {"notes": ["By Löwdin's projections, Sn's valence shell holds 1.34 s and 2.70 p electrons, of which the p orbital along the axis of Vzz holds 0.95 electrons, and the two across it 0.87 each on average. These counts move charge from anions to cations, so they compare only between sites with like neighbours, and to about 0.03 electron. In our tests an imbalance of under 0.2 electron followed the gradient poorly. In a few test crystals an s electron was worth about +3.6 mm/s of shift, and a p electron −0.4."]}, "run_times": {"this_property": ["r²SCAN single point with electric field gradients (9 atoms, 2,352 k-points): 19 s on 16 vCPUs (Intel Xeon).", "r²SCAN single point with electric field gradients (9 atoms, 1,152 k-points): 47 s on 4 vCPUs (Intel Xeon).", "r²SCAN single point (9 atoms, 576 k-points): 38 s on 4 vCPUs (Intel Xeon).", "Together these used 11 vCPU-minutes."]}}